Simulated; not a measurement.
{"formula": "VMnRuAl", "space_group": "F-43m", "property": "magnetic moments under pressure", "method": {"name": "r²SCAN, from cells of slightly less and more volume with the shape and atoms relaxed, at 0 K", "program": "dft", "known_error": "In our tests of r²SCAN on three strongly magnetic metals, the net moment's fall with pressure was within 12% of the measured one in two of them, but three times too small in YFe₂, and in 29 crystals whose d ln m/d ln V was 1 or more, another meta-GGA found no magnetic order in half, and typically differed by a factor of two in the rest."}, "notes": ["r²SCAN can give V, Cr or Mn moments that are too large, or that the real metal lacks, and may then make it far too soft. In one test, on ten metals in which a third or more of the atoms were of those elements and had at least 1 μB, three bulk moduli were 24 to 43% below the measured ones, and the rest within 18%.", "The remaining notes are on the crystal's structure and ground state.", "r²SCAN can give a metal moments that are too large, or that the real one lacks, and can choose the wrong order."], "values": {"log_moment_slope_with_log_volume": 4.36, "hydrostatic_bulk_modulus_GPa": 161}, "structure": {"cell": {"a": 5.916}, "sites": [["V", "4a", 0, 0, 0], ["Mn", "4c", 0.25, 0.25, 0.25], ["Ru", "4d", 0.75, 0.75, 0.75], ["Al", "4b", 0.5, 0.5, 0.5]], "relaxed_in": "r²SCAN", "starting_structure": "a calculated one from the Open Quantum Materials Database"}, "ground_state": {"method": "r²SCAN", "program": "dft", "energy_above_hull_meV_per_atom": 86, "magnetic_order": "ferrimagnetic"}, "notes_on_the_results": {"notes": ["With 2% less and more volume (steps of 0.02 in ln V), and the shape and atoms relaxed, in the same magnetic order, the pressure changes by +3.68 and −2.78 GPa, which is a bulk modulus of 161 GPa.", "The integral of the spin density's size, which is 0.95 μB per atom, changes by −7.26% when squeezed and by +10.17% when stretched, so d ln m/d ln V is 4.36. The net moment changes by −0.009 and +0.068 μB per formula unit."]}, "run_times": {"this_property": ["r²SCAN relaxation in a fixed cell, 3 runs (4 atoms, 16×16×16 k-mesh, spin-polarised, 1 step): 10 to 13 s each on 16 vCPUs (Intel Xeon), summing to 35 s."]}}